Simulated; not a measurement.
{"material": "amorphous SiO₂/largely crystalline HfO₂ with an oxide layer of Cs", "family": "dipole layers between amorphous silica and largely crystalline hafnia", "design": {"dopant": "Cs", "codopant": null, "share": 50}, "added_cations_1e14_per_cm2": {"Cs": 7.26}, "method": "Learned potentials made this structure. NEP89 quenched the two films, and PET-MAD relaxed them, and then, with every mass set to 25 u, melted the middle of the stack at 5000 K, held it at 3200 K for 4.5 ps, cooled it to 1400 K in 9 ps and then to 100 K, and relaxed it. r²SCAN at 500 eV (PAW, Γ point, dipole correction) then relaxed it for up to 12 steps, towards 0.12 eV/Å. Atoms tagged 0 stayed where the potentials put them, and those tagged 2 moved as one body. The undoped stacks' and crystalline oxides' values were calculated beforehand in the DFT code, with the same PAW files. A threshold shift is the vacuum step of a blank, which is the same stack with a layer of HfO₂, less this stack's.", "check_against_measurements": "This method missed its check: for six elements, differences between mean shifts were 0.32 V off, where 0.25 was allowed and predicting no change gives 0.44. That supports a large change's direction, and not its size. The other quantities are unchecked. No measured shift was compared for Cs.", "limits": "There is no silicon channel, gate metal or fixed charge, and the layer was put at the interface by hand. The potentials have no explicit long-range electrostatics. PET-MAD's energies favour large dipoles more than r²SCAN's do, so it probably exaggerates differences between layers. The slab's free faces can set its gap. The melt's height is fixed by an assumed volume for each oxide, which the added thickness mostly repeats.", "note": "This is one small glass. Its step scatters from glass to glass by 0.6 to 1.2 V, depending on the layer, so only the mean of many is a prediction. A state's shares are as the DFT code divides it among the atoms, and another division would give other shares.", "zero_of_the_shifts": "The blank only adds HfO₂ to HfO₂, which should shift nothing, yet its vacuum step lies 0.26 ± 0.05 V from that of the stack with no layer, for an unknown cause. So the zero of these shifts is unsure by about that much, and those from the blank were mostly more negative than the measured ones.", "threshold_shift_of_all_cells_V": {"mean": -2.41, "standard_error": 0.131, "cells": 118, "mean_from_the_stack_with_no_layer": -2.133}, "r2SCAN": {"vacuum_step_hafnia_less_silica_eV": 2.951, "slab_gap_eV": 1.431, "highest_filled_state_shares": {"O": 0.93, "Si": 0.0, "Hf": 0.02, "Cs": 0.05}, "lowest_empty_state_shares": {"O": 0.7, "Si": 0.25, "Hf": 0.0, "Cs": 0.04}, "threshold_shift_V": -4.596, "largest_force_left_eV_per_angstrom": 0.285, "dopants": {"Cs": {"effective_coordination_number": 4.58, "oxygen_bond_angstrom": 2.964, "share_of_its_oxygens_on_Si": 0.52, "share_of_its_oxygens_on_Hf": 0.48}}, "Si_O_Si_bridges": 47, "oxygens_on_one_Si": 2, "O_O_bonds": 0}, "structure_from_the_learned_potentials": {"cell_angstrom": [10.5, 10.5, 30.0], "elements": "O Si Si O O Si Si O O Si O O Si O O O O O Si O O O O O O O O O Si O O Si O O O Si Si O O O Si O O O Si O O Si O O Si Si Si O Si O O O O Si O O Si Si Si O Si Si O O O O O O Hf O Hf Hf O O O O Hf Hf O Hf O O O O O O Hf Hf O O Hf Hf O O Hf O O Hf Hf O O O O Hf Hf O O Hf O O Hf O O O O O Hf O O Hf O Hf O Hf O O O O Hf O O O Hf O O O O Hf Cs Cs Cs O Cs Cs Cs Cs O O Cs O", "tags": "011101000001011010001111010101010000000011110111101000111001010111011001112211222121221112221211221122122221111211211122121212111222221211221121111111111111", "positions_angstrom": [[0.079, 10.281, 7.444], [7.235, 2.462, 11.73], [7.13, 5.815, 10.343], [1.124, 3.56, 9.578], [1.404, 2.57, 7.24], [6.509, 3.274, 8.916], [5.028, 10.358, 6.808], [2.867, 2.865, 5.13], [10.083, 4.404, 7.464], [9.795, 4.608, 5.852], [2.537, 8.238, 8.213], [5.677, 1.826, 11.772], [1.362, 2.436, 5.619], [8.811, 8.466, 11.365], [4.058, 0.326, 10.503], [9.0, 10.304, 5.285], [7.126, 7.293, 9.556], [5.268, 10.115, 8.388], [1.043, 3.939, 8.04], [8.203, 4.44, 5.501], [8.564, 9.206, 8.873], [5.728, 6.083, 11.279], [0.522, 2.25, 11.746], [0.554, 8.842, 9.905], [4.459, 1.349, 6.505], [0.082, 10.185, 12.075], [0.972, 0.906, 5.228], [4.436, 8.189, 10.114], [0.024, 10.211, 5.807], [1.434, 4.736, 11.868], [4.045, 9.175, 6.276], [4.477, 1.906, 10.701], [6.815, 3.069, 7.284], [0.403, 8.743, 5.286], [2.076, 5.134, 7.645], [9.358, 0.05, 8.496], [3.682, 5.298, 7.867], [0.218, 3.483, 5.092], [10.279, 6.094, 5.403], [7.656, 1.917, 5.166], [4.372, 6.643, 10.613], [0.686, 7.455, 12.151], [5.053, 2.597, 9.332], [3.117, 2.713, 11.184], [0.621, 7.326, 6.026], [3.927, 5.602, 9.433], [7.213, 3.57, 12.818], [5.046, 9.675, 9.932], [6.539, 9.64, 10.595], [2.228, 7.192, 5.815], [10.414, 8.709, 11.408], [4.264, 2.882, 5.976], [7.805, 0.562, 6.03], [8.265, 0.832, 7.575], [9.944, 1.071, 11.408], [7.486, 2.689, 10.071], [6.568, 4.889, 9.075], [6.435, 10.212, 6.026], [4.238, 3.925, 7.234], [1.611, 6.294, 11.42], [4.31, 6.599, 7.114], [1.307, 6.438, 9.834], [3.308, 7.849, 6.824], [1.585, 3.283, 11.093], [1.146, 7.741, 8.885], [9.856, 0.866, 9.785], [7.058, 3.302, 5.714], [7.747, 8.643, 10.153], [3.177, 6.628, 11.736], [5.545, 3.432, 5.097], [0.199, 7.421, 7.61], [8.48, 1.36, 12.001], [10.054, 7.262, 21.147], [9.378, 1.775, 19.14], [4.235, 3.758, 23.382], [0.353, 3.761, 24.857], [8.644, 7.254, 19.377], [0.72, 5.35, 17.16], [5.65, 5.513, 22.9], [3.121, 5.508, 23.094], [2.795, 0.257, 24.905], [9.843, 9.022, 19.063], [6.899, 2.007, 24.483], [0.473, 5.353, 20.712], [8.372, 5.509, 23.095], [6.9, 9.007, 24.483], [4.939, 7.269, 21.214], [1.29, 3.436, 19.847], [6.596, 0.608, 20.082], [8.044, 7.257, 24.906], [5.604, 3.761, 24.855], [5.648, 2.011, 22.897], [3.129, 4.125, 19.295], [1.65, 9.006, 24.484], [0.644, 6.804, 15.953], [10.119, 5.816, 18.877], [1.649, 5.507, 24.485], [4.236, 7.258, 23.384], [7.359, 7.113, 17.819], [2.229, 8.715, 19.911], [1.649, 2.007, 24.483], [0.354, 0.261, 24.856], [4.862, 8.988, 18.902], [9.487, 3.758, 23.383], [9.486, 7.26, 23.383], [0.353, 7.263, 24.859], [0.399, 2.012, 22.899], [1.445, 0.598, 20.212], [9.618, 0.204, 21.281], [5.817, 5.332, 20.81], [5.384, 2.07, 20.724], [3.122, 9.007, 23.095], [4.852, 7.21, 16.197], [8.341, 0.054, 19.199], [8.045, 0.257, 24.905], [4.0, 2.109, 19.241], [3.114, 10.398, 19.252], [4.25, 3.856, 21.267], [2.794, 7.255, 24.907], [3.121, 2.01, 23.094], [7.581, 6.035, 20.432], [8.371, 9.009, 23.095], [5.381, 7.206, 17.973], [2.795, 3.757, 24.908], [2.529, 4.495, 17.459], [9.485, 0.259, 23.381], [4.343, 0.153, 21.236], [5.684, 9.102, 20.776], [4.909, 5.452, 18.942], [4.235, 0.259, 23.382], [5.603, 0.262, 24.855], [0.4, 5.513, 22.9], [8.372, 2.009, 23.093], [5.603, 7.261, 24.858], [0.533, 9.168, 20.7], [0.4, 9.011, 22.899], [2.81, 0.016, 17.407], [10.148, 4.059, 16.325], [6.9, 5.507, 24.484], [5.65, 9.011, 22.9], [2.3, 5.713, 20.222], [7.532, 8.764, 20.183], [8.045, 3.757, 24.907], [0.063, 2.035, 20.667], [8.799, 8.473, 15.648], [4.94, 4.955, 14.097], [7.742, 3.773, 17.835], [7.901, 0.036, 17.365], [0.463, 1.429, 16.682], [5.386, 0.696, 16.406], [7.287, 7.206, 6.652], [2.565, 8.576, 15.198], [9.732, 3.811, 21.326], [8.476, 5.525, 11.018], [9.446, 4.972, 13.677], [6.644, 3.513, 20.408]]}, "structure_after_r2SCAN": {"cell_angstrom": [10.5, 10.5, 30.0], "elements": "O Si Si O O Si Si O O Si O O Si O O O O O Si O O O O O O O O O Si O O Si O O O Si Si O O O Si O O O Si O O Si O O Si Si Si O Si O O O O Si O O Si Si Si O Si Si O O O O O O Hf O Hf Hf O O O O Hf Hf O Hf O O O O O O Hf Hf O O Hf Hf O O Hf O O Hf Hf O O O O Hf Hf O O Hf O O Hf O O O O O Hf O O Hf O Hf O Hf O O O O Hf O O O Hf O O O O Hf Cs Cs Cs O Cs Cs Cs Cs O O Cs O", "tags": "011101000001011010001111010101010000000011110111101000111001010111011001112211222121221112221211221122122221111211211122121212111222221211221121111111111111", "positions_angstrom": [[0.079, 10.281, 7.444], [7.293, 2.451, 11.676], [7.17, 5.812, 10.33], [1.127, 3.552, 9.57], [1.404, 2.57, 7.24], [6.522, 3.266, 8.917], [5.028, 10.358, 6.808], [2.867, 2.865, 5.13], [10.083, 4.404, 7.464], [9.795, 4.608, 5.852], [2.537, 8.238, 8.213], [5.72, 1.849, 11.741], [1.362, 2.436, 5.619], [8.828, 8.466, 11.339], [4.089, 0.328, 10.514], [9.0, 10.304, 5.285], [7.126, 7.298, 9.542], [5.268, 10.115, 8.388], [1.043, 3.939, 8.04], [8.203, 4.44, 5.501], [8.553, 9.207, 8.85], [5.776, 6.062, 11.255], [0.552, 2.219, 11.722], [0.55, 8.844, 9.876], [4.459, 1.349, 6.505], [0.105, 10.173, 12.049], [0.972, 0.906, 5.228], [4.457, 8.176, 10.116], [0.024, 10.211, 5.807], [1.414, 4.726, 11.859], [4.045, 9.175, 6.276], [4.493, 1.916, 10.703], [6.815, 3.069, 7.284], [0.403, 8.743, 5.286], [2.076, 5.134, 7.645], [9.358, 0.05, 8.496], [3.682, 5.298, 7.867], [0.218, 3.483, 5.092], [10.279, 6.094, 5.403], [7.656, 1.917, 5.166], [4.406, 6.621, 10.622], [0.704, 7.464, 12.122], [5.065, 2.598, 9.32], [3.126, 2.72, 11.146], [0.621, 7.326, 6.026], [3.96, 5.592, 9.421], [7.334, 3.612, 12.689], [5.058, 9.665, 9.94], [6.552, 9.64, 10.59], [2.228, 7.192, 5.815], [10.432, 8.702, 11.388], [4.264, 2.882, 5.976], [7.805, 0.562, 6.03], [8.265, 0.832, 7.575], [9.967, 1.055, 11.4], [7.524, 2.632, 10.007], [6.596, 4.876, 9.064], [6.435, 10.212, 6.026], [4.238, 3.925, 7.234], [1.637, 6.281, 11.456], [4.31, 6.599, 7.114], [1.348, 6.437, 9.848], [3.308, 7.849, 6.824], [1.588, 3.288, 11.099], [1.154, 7.722, 8.897], [9.876, 0.862, 9.77], [7.058, 3.302, 5.714], [7.755, 8.64, 10.147], [3.21, 6.596, 11.723], [5.545, 3.432, 5.097], [0.199, 7.421, 7.61], [8.487, 1.31, 11.961], [11.08, 7.16, 20.368], [10.499, 1.665, 18.382], [5.286, 3.66, 22.629], [1.405, 3.662, 24.104], [9.702, 7.16, 18.599], [1.78, 5.225, 16.382], [6.702, 5.415, 22.146], [4.172, 5.41, 22.341], [3.846, 0.158, 24.152], [10.877, 8.944, 18.285], [7.95, 1.909, 23.73], [1.515, 5.257, 19.948], [9.424, 5.41, 22.342], [7.951, 8.908, 23.73], [5.997, 7.174, 20.429], [2.349, 3.325, 19.068], [7.646, 0.513, 19.376], [9.096, 7.158, 24.153], [6.655, 3.663, 24.102], [6.699, 1.912, 22.144], [4.187, 4.013, 18.552], [2.701, 8.907, 23.731], [1.827, 6.644, 15.124], [11.184, 5.738, 18.078], [2.701, 5.408, 23.732], [5.288, 7.16, 22.631], [8.454, 7.032, 17.0], [3.218, 8.587, 19.102], [2.701, 1.909, 23.73], [1.405, 0.162, 24.103], [5.899, 8.911, 18.168], [10.538, 3.66, 22.63], [10.537, 7.161, 22.63], [1.404, 7.164, 24.106], [1.45, 1.913, 22.146], [2.529, 0.477, 19.556], [10.646, 0.108, 20.514], [6.864, 5.23, 20.071], [6.418, 1.974, 19.996], [4.173, 8.909, 22.342], [5.84, 7.121, 15.564], [9.387, -0.019, 18.504], [9.096, 0.158, 24.152], [5.093, 2.034, 18.464], [4.152, 10.268, 18.542], [5.276, 3.759, 20.499], [3.846, 7.156, 24.154], [4.172, 1.911, 22.34], [8.604, 5.925, 19.591], [9.423, 8.91, 22.342], [6.476, 7.126, 17.299], [3.847, 3.659, 24.155], [3.583, 4.344, 16.672], [10.537, 0.16, 22.628], [5.373, 0.058, 20.475], [6.74, 9.019, 20.041], [5.975, 5.336, 18.18], [5.286, 0.16, 22.629], [6.654, 0.164, 24.102], [1.452, 5.414, 22.147], [9.423, 1.911, 22.34], [6.654, 7.163, 24.105], [1.559, 9.072, 19.947], [1.451, 8.913, 22.146], [3.809, -0.01, 16.703], [11.184, 3.975, 15.508], [7.952, 5.408, 23.731], [6.702, 8.913, 22.147], [3.344, 5.603, 19.467], [8.561, 8.65, 19.397], [9.097, 3.658, 24.154], [1.146, 1.941, 19.938], [10.044, 8.645, 15.145], [4.968, 4.837, 14.221], [8.836, 3.661, 17.226], [8.894, 0.054, 16.674], [1.453, 1.353, 15.927], [6.384, 0.925, 15.847], [7.314, 7.202, 6.723], [3.664, 8.627, 14.619], [10.793, 3.711, 20.563], [8.591, 5.545, 10.861], [9.265, 5.36, 13.789], [7.699, 3.404, 19.732]]}, "run_times": ["melt and quench of 2 cells with the learned potential PET-MAD, 64 runs (156 atoms): 2,062 to 5,764 s each on 4 vCPUs (AMD EPYC, Intel Xeon).", "r²SCAN relaxation, 125 runs (156 atoms): 145 to 1,074 s each on 16 vCPUs (AMD EPYC, Intel Xeon).", "HSE06 single point, 4 runs (156 atoms): 440 to 993 s each on 16 vCPUs (AMD EPYC, Intel Xeon)."]}